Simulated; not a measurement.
{"formula": "Ca2Ir2GaAl3", "space_group": "Cm", "property": "orbital make-up of the electronic states", "method": {"name": "r²SCAN, with Löwdin's projections of the states", "program": "our DFT code", "known_error": "In our tests on 61 crystals, our DFT code and VASP agreed within 0.05 eV on a centre and 1 point on a share nine times in ten, but another choice of orbitals often changes a share by 10 to 60% of itself, and typically moves a centre by 0.1 eV, or by 0.3 for an early metal's d and 0.7 for a metal's p."}, "notes": ["Our DFT code projects the states on free atoms' orbitals, made orthogonal by Löwdin's method, and our own script averages over energy, so counts and shares are approximate.", "A shell's centre is the mean energy of the middle 80% of its filled states, over all its element's atoms, and its marks are the means around their 10% and 90% points. Its count includes its share of the bonds, so a formally empty shell has one too.", "Energies are from the Fermi level, and states are counted down to −12 eV, or −17 for Ga 4s, Ga 4p and Al 3p. A shell may have gaps between its marks, so its centre is a mean and needn't be a level. Weight in a distant band can pull a mark far out, and the centre too.", "Densities of states are of both spins, and are converged to about 5%, except beside narrow peaks and in dips. Those at the Fermi level are averaged over about 0.1 eV, so beside a steep edge they take in its tail.", "The rest of the states lies in shells that aren't named, such as most elements' outer s, or in no orbital, as between the atoms. Most metals' empty p shells aren't projected on, so their neighbours' counts and shares take in part of that weight.", "The empty d shell of Ca is projected on for the shares, and not for the counts.", "The d shell of Ca is wide enough to take in part of the neighbours' states, so its weight at the Fermi level can be too high.", "These states are calculated without spin–orbit coupling, which would split Ir 5d."], "values": {"filled_shells": {"Ir 5d": {"electrons_per_atom": 8.4, "centre_eV": -2.83, "lower_mark_eV": -4.6, "upper_mark_eV": -1.3}, "Ga 4s": {"electrons_per_atom": 1.2, "centre_eV": -6.62, "lower_mark_eV": -9.1, "upper_mark_eV": -2.0}, "Ga 4p": {"electrons_per_atom": 2.4, "centre_eV": -2.98, "lower_mark_eV": -6.4, "upper_mark_eV": -0.5}, "Al 3p": {"electrons_per_atom": 2.3, "centre_eV": -3.07, "lower_mark_eV": -6.9, "upper_mark_eV": -0.5}}, "states_at_the_fermi_level_per_eV_per_atom": 0.44, "mean_states_per_eV_per_atom_in_ranges_from_the_fermi_level": {"−1.5 to 0 eV": 0.5, "−0.3 to 0 eV": 0.4, "0 to 0.3 eV": 0.48, "0 to 1.5 eV": 0.38}, "shares_at_the_fermi_level_percent": {"Al 3p": 35, "Ir 5d": 22, "Ca 3d": 17, "Ga 4p": 12, "Ga 4s": 1, "the rest": 13}, "states_at_the_fermi_level_per_eV_per_atom_of_its_element": {"Ca 3d": 0.3, "Ir 5d": 0.38, "Ga 4s": 0.045, "Ga 4p": 0.43, "Al 3p": 0.41}}, "structure": {"cell": {"a": 10.643, "b": 4.166, "c": 7.192, "beta": 90.21}, "sites": [["Ca", "2a", 0, 0, 0], ["Ca", "2a", 0.1137, 0, 0.5057], ["Ir", "2a", 0.2718, 0, 1.0014], ["Ir", "2a", 0.8394, 0, 0.5004], ["Ga", "2a", 0.3927, 0, 0.6959], ["Al", "2a", 0.3808, 0, 0.3131], ["Al", "2a", 0.729, 0, 0.1923], ["Al", "2a", 0.7298, 0, 0.8107]], "relaxed_in": "r²SCAN", "starting_structure": "a calculated one from the Open Quantum Materials Database"}, "ground_state": {"method": "r²SCAN", "program": "our DFT code", "energy_above_hull_meV_per_atom": 48, "magnetic_order": "none"}, "notes_on_the_results": {"notes": ["Within 1.5 eV of the Fermi level the density of states, per eV and atom and averaged over about 0.1 eV, is highest (0.68) at −0.60 eV. It stays above half of that from −1.48 to +1.08 eV. Within 1.5 eV of the Fermi level it is lowest (0.25) at the upper end of that range."]}, "run_times": {"this_property": ["Our DFT code, r²SCAN single point with density of states, 2 runs (8 atoms, 405 k-points, 2,601-point k-mesh for the density of states): 53 s each on 16 vCPUs (AMD EPYC).", "Of these, the runs added for the analysis of the shells (methods run: r²SCAN) used 14 vCPU-minutes.", "Of these, the runs added for the analysis of the Fermi level (methods run: r²SCAN) used 14 vCPU-minutes.", "A calculation may also rest on runs that weren't added for it."]}}